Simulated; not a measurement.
{"formula": "ZnSiN2", "space_group": "Pna2_1", "property": "point defect", "of": {"defect": "N on Zn's site"}, "method": {"name": "r²SCAN supercell at one k-point, searched from several starting structures in PBEsol, corrected for its size, and set against HSE06's band edges, with the energies of the states that are stable or nearly so from a larger supercell of 160 atoms", "program": "VASP 6.6.1, with our DFT code for the band edges and the permittivity, and pydefect 0.10.1 for the correction", "known_error": "This sort of defect wasn't checked systematically, but donors' levels deeper than 0.1 eV were 0.4 eV from measured ones on average, and anion vacancies' 0.6 eV; formation energies were 0.5 eV off for Schottky and Frenkel pairs, nearly all in halides, and a like calculation of neutral oxygen vacancies was 0.8 eV off; those tests had no larger supercell."}, "notes": ["Charges from +3 to −3 were calculated, in a supercell of 64 atoms whose images lie 9.6 Å apart. There, at one mean-value k-point, away from Γ, VASP relaxed 44 defect structures with PBEsol, and then, with r²SCAN, the best at each charge that the defect held. A relaxation stops, often at its first step in the second functional, once it is predicted to gain under 4 meV more in the first or 8 meV in the second, and that gain is counted. One that runs out of steps may have up to 50 meV left. The size correction (after Kumagai and Oba) uses a static permittivity of 9.0 to 9.8 by axis.", "N₂ is taken as no richer than at 1000 K and 1 bar, and all else is at 0 K.", "The remaining notes are on the crystal's structure and ground state.", "The gap in r²SCAN is typically 20 to 30% too narrow, by our tests."], "caution": "Some of these results are doubtful; see the notes after them.", "structure": {"cell": {"a": 5.235, "b": 6.254, "c": 5.022}, "sites": [["Zn", "4a", 0.0836, 0.1245, 0], ["Si", "4a", 0.0727, 0.6251, 0.001], ["N", "4a", 0.0555, 0.5988, 0.3469], ["N", "4a", 0.1077, 0.1519, 0.4055]], "relaxed_in": "r²SCAN", "starting_structure": "a calculated one from the Materials Project"}, "values": {"host_band_gap_eV": 4.85, "stable_charges": [2, 1, 0, -1, -2, -3], "transition_levels": [{"charges": "+2/+1", "above_valence_band_eV": 0.85, "below_conduction_band_eV": 4.0}, {"charges": "+1/0", "above_valence_band_eV": 1.95, "below_conduction_band_eV": 2.9}, {"charges": "0/-1", "above_valence_band_eV": 2.23, "below_conduction_band_eV": 2.62}, {"charges": "-1/-2", "above_valence_band_eV": 3.72, "below_conduction_band_eV": 1.13}, {"charges": "-2/-3", "above_valence_band_eV": 4.09, "below_conduction_band_eV": 0.76}], "formation_energy_with_fermi_level_at_valence_band_top_eV": {"+3": 5.41, "+2": 5.08, "+1": 5.93, "0": 7.88, "-1": 10.12, "-2": 13.84, "-3": 17.93}, "formation_energy_with_fermi_level_in_mid_gap_eV": 7.69, "growth_for_these_energies": {"favours_the_defect": "most", "chemical_potentials_from_elements_at_0_K_eV": {"N": -1.03, "Zn": -0.19}, "in_equilibrium_with": ["N₂ gas at 1000 K and 1 bar", "solid Si₃N₄ from the Materials Project"]}, "opposite_growth": {"chemical_potentials_from_elements_at_0_K_eV": {"N": -1.31, "Zn": 0.0}, "in_equilibrium_with": ["elemental Zn", "solid Si₃N₄ from the Materials Project"], "adds_to_formation_energy_eV": 0.47}, "unpaired_electrons": {"+2": 1, "+1": 0, "0": 1, "-1": 2, "-2": 1, "-3": 0}, "capture_of_a_carrier": {"charge_before": 0, "captures": "electron", "zero_phonon_line_eV": 2.62, "relaxation_energy_eV": 3.2, "mean_phonon_energy_meV": 21, "huang_rhys_factor": 153.1, "classical_barrier_to_nonradiative_capture_eV": 0.03, "emission_peak_if_radiative_eV": null, "emission_width_at_300_K_eV": null}}, "ground_state": {"method": "r²SCAN", "program": "our DFT code", "energy_above_hull_meV_per_atom": 0, "magnetic_order": "none"}, "notes_on_the_results": {"notes": ["Aligned by the mean electrostatic potential, HSE06's valence-band top lies 0.70 eV below r²SCAN's, and its conduction-band bottom 0.24 eV above r²SCAN's, whose gap is 3.91 eV with the supercell's settings. Unless it is said below, a deep level stays put while those edges move, so its depth changes by that edge's shift.", "With r²SCAN, VASP also relaxed the states that are stable or nearly so in a larger supercell, of 160 atoms whose images lie 12.5 Å apart, and corrected them likewise. That changed their energies by +0.05 eV at +2, +0.11 eV at +1, +0.08 eV at 0, +0.03 eV at −1, +0.07 eV at −2 and +0.16 eV at −3. The results include those changes, while the structures, the relaxation that follows a capture and any other state's energy are the first cell's. Counting from the valence-band top, the first cell alone gave (+2/+1) at 0.79 eV; (+1/0) at 1.98 eV; (0/−1) at 2.28 eV; (−1/−2) at 3.68 eV; (−2/−3) at 4.01 eV.", "At a charge of +2, with one unpaired electron and 62% of the atoms' spin on one N, it has 2 N at 1.36 Å, where Zn had 4 N at 2.04 Å (of which 2 N are now 2.65 to 3.00 Å away), and lies 1.0 Å off the site. At a charge of +1, it has 2 N at 1.34 Å, where Zn had 4 N at 2.04 Å (of which 2 N are now 2.70 to 3.19 Å away), and lies 1.2 Å off the site. At a charge of 0, with one unpaired electron and 60% of the atoms' spin on one N, it has 2 N at 1.44 to 1.48 Å, where Zn had 4 N at 2.04 Å (of which 2 N are now 2.67 to 3.24 Å away), and lies 1.2 Å off the site. At a charge of −1, with two unpaired electrons and 75% of the atoms' spin on one N, it has 1 N at 1.38 Å, where Zn had 4 N at 2.04 Å (of which 3 N are now 2.59 to 2.62 Å away), and lies 0.8 Å off the site. At a charge of −2, with one unpaired electron and 67% of the atoms' spin on one N, it has 1 N at 1.45 Å, where Zn had 4 N at 2.04 Å (of which 3 N are now 2.48 to 3.18 Å away), and lies 1.3 Å off the site.", "At a charge of +3 it or the atoms near it can rearrange, but the best such structure that was found misses being stable by 0.33 eV where it comes nearest: it has 3 N at 1.36 to 1.43 Å, where Zn had 4 N at 2.04 Å (of which 1 N is now 2.82 Å away), and lies 0.7 Å off the site, and one N atom has moved 0.7 Å towards the defect's site.", "At a charge of 0 the defect can capture an electron from the conduction-band bottom, which frees 2.62 eV. The atoms then move, by 7.4 amu^½ Å in mass-weighted distance, and give 3.20 eV to phonons, which is more than that, so it gives off no light. Of that relaxation, 0.14 eV is the correction for the cell's size, mostly for the ions' polarisation beyond it. The motion and its forces are only those within the cell. By the forces that set off that motion, the phonons' mean energy is 21 meV, and so the Huang–Rhys factor is 153. The two states' parabolas cross 0.03 eV up, which is the classical barrier to capture without light. Any error in HSE06's gap passes into these energies. Stiff modes rule the phonons' mean energy, so the Huang–Rhys factor is a lower bound. In our tests in GaN, this method's emission peaks were 0.15 to 0.9 eV too low.", "The size correction reaches 1.9 eV in the first supercell, so the energy at a charge of +3 and −3 is less sure. Its structure at a charge of −3 isn't described here, and may differ by bonds that are broken or made. Each charge's spin was chosen at a k-point that splits degenerate levels, and in PBEsol unless another came close there, so a higher one may be the true one. Only the nearest neighbours are listed, so longer bonds may be left out. HSE06 often makes so wide a gap too narrow, by a few tenths of an eV or, in the widest, by over 2 eV, so levels may lie further from one edge or both than is given, and one just inside the true gap may be missed. The edges' error also passes into the formation energies of charged states, and of those with a shallow or localised carrier."]}, "run_times": {"this_property": ["Our DFT code, r²SCAN single point (16 atoms, 72 k-points): 8 s on 4 vCPUs (Intel Xeon 6975P-C).", "Our DFT code, HSE06 single point with band energies (16 atoms, 36 k-points, bands at 8 k-points): 66 s on 16 vCPUs (AMD EPYC).", "Our DFT code, r²SCAN single point with band energies (16 atoms, 108 k-points, bands at 4 k-points): 10 s on 4 vCPUs (AMD EPYC).", "Our DFT code, r²SCAN DFPT Γ-point phonons, permittivity and Born charges with their ground state (16 atoms, 72 k-points, further k-points of its own for the field's response): 4 s on one H100 GPU.", "pydefect, finite-size charge corrections, 53 runs: 2 to 4 s each on 4 vCPUs, summing to 1.9 min.", "Its runs, timed or not, include those on the perfect crystal, and any on an element, but not those behind its hull of competing phases."]}}